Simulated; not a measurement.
{"formula": "TiBe2", "space_group": "Fd-3m", "property": "magnetic moments under pressure", "method": {"name": "r²SCAN, from cells of slightly less and more volume with the shape and atoms relaxed, at 0 K", "program": "dft", "known_error": "In our tests of r²SCAN on three strongly magnetic metals, the net moment's fall with pressure was within 12% of the measured one in two of them, but three times too small in YFe₂, and in 29 crystals whose d ln m/d ln V was 1 or more, another meta-GGA found no magnetic order in half, and typically differed by a factor of two in the rest."}, "notes": ["The remaining notes are on the crystal's structure and ground state.", "r²SCAN can give a metal moments that are too large, or that the real one lacks, and can choose the wrong order."], "values": {"log_moment_slope_with_log_volume": 0.37, "hydrostatic_bulk_modulus_GPa": 128}, "structure": {"origin_choice": 2, "cell": {"a": 6.432}, "sites": [["Ti", "8a", 0.125, 0.125, 0.125], ["Be", "16d", 0.5, 0.5, 0.5]], "relaxed_in": "r²SCAN", "starting_structure": "a calculated one from the Materials Project"}, "ground_state": {"method": "r²SCAN", "program": "dft", "energy_above_hull_meV_per_atom": 0, "magnetic_order": "ferromagnetic"}, "notes_on_the_results": {"notes": ["With 2% less and more volume (steps of 0.02 in ln V), and the shape and atoms relaxed, in the same magnetic order, the pressure changes by +2.64 and −2.46 GPa, which is a bulk modulus of 128 GPa.", "The integral of the spin density's size, which is 0.42 μB per atom, changes by −0.75% when squeezed and by +0.73% when stretched, so d ln m/d ln V is 0.37. The net moment changes by −0.010 and +0.009 μB per formula unit."]}, "run_times": {"this_property": ["r²SCAN relaxation in a fixed cell, 3 runs (6 atoms, 11×11×11 k-mesh, spin-polarised, 1 step): 5 to 6 s each on 16 vCPUs (AMD EPYC), summing to 17 s."]}}